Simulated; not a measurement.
{"material": "amorphous SiO₂/largely crystalline HfO₂ with an oxide layer of 75% P and 25% Y", "family": "dipole layers between amorphous silica and largely crystalline hafnia", "design": {"dopant": "P", "codopant": "Y", "share": 25}, "added_cations_1e14_per_cm2": {"P": 5.44, "Y": 1.81}, "method": "Learned potentials made this structure. NEP89 quenched the two films, and PET-MAD relaxed them, and then, with every mass set to 25 u, melted the middle of the stack at 5000 K, held it at 3200 K for 4.5 ps, cooled it to 1400 K in 9 ps and then to 100 K, and relaxed it. r²SCAN at 500 eV (PAW, Γ point, dipole correction) then relaxed it for up to 12 steps, towards 0.12 eV/Å. Atoms tagged 0 stayed where the potentials put them, and those tagged 2 moved as one body. The undoped stacks' and crystalline oxides' values were calculated beforehand in the DFT code, with the same PAW files. A threshold shift is the vacuum step of a blank, which is the same stack with a layer of HfO₂, less this stack's. Each film's order is measured by the strongest Bragg peak of its outermost 12 cations, which is 1 in a perfect crystal. With only that many atoms, even a glass has a sizeable peak by chance. They are mostly atoms that are held during the melt, so either film can be less ordered nearer the layer. A cell counts only if a chain of bonds to oxygen joins the silica to the hafnia. By our own rule, a bond is within 1.25 times the sum of two covalent radii, or 3.1 Å for Ag, Cd, Hg, Tl, Pb, Bi and Po. This test wasn't applied to the blank's cells, or to those of the check against measurements. In trials with P alone, no chain of bonds joined the silica to the hafnia in 3 of 16 cells. The shift of such a cell is that of two separate faces with the oxide between them, and not of a bonded gate stack.", "check_against_measurements": "This method missed its check: for six elements, differences between mean shifts were 0.32 V off, where 0.25 was allowed and predicting no change gives 0.44. That supports a large change's direction, and not its size. The other quantities are unchecked. No measured shift was compared for P. Measured with Y alone, in other stacks: −0.14 V for 0.1 nm of its oxide, and −0.22 V for 0.7 nm (Zheng et al., IEEE Transactions on Electron Devices, 2022).", "limits": "There is no silicon channel, gate metal or fixed charge, and the layer was put at the interface by hand. The potentials have no explicit long-range electrostatics. PET-MAD's energies favour large dipoles more than r²SCAN's do, so it probably exaggerates differences between layers. The slab's free faces can set its gap. The melt's height is fixed by an assumed volume for each oxide, which the added thickness mostly repeats.", "zero_of_the_shifts": "The blank only adds HfO₂ to HfO₂, which should shift nothing, yet its vacuum step lies 0.26 ± 0.05 V from that of the stack with no layer, for an unknown cause. So the zero of these shifts is unsure by about that much, and those from the blank were mostly more negative than the measured ones.", "threshold_shift_of_all_cells_V": {"mean": -0.42, "standard_error": 0.111, "cells": 114, "mean_from_the_stack_with_no_layer": -0.139}, "r2SCAN": {"vacuum_step_hafnia_less_silica_eV": -0.065, "slab_gap_eV": 4.189, "highest_filled_state_shares": {"O": 0.95, "Si": 0.0, "Hf": 0.05, "Y": 0.0, "P": 0.0}, "lowest_empty_state_shares": {"O": 0.67, "Si": 0.32, "Hf": 0.0, "Y": 0.0, "P": 0.0}, "threshold_shift_V": -0.669, "largest_force_left_eV_per_angstrom": 0.138, "dopants": {"P": {"effective_coordination_number": 3.94, "oxygen_bond_angstrom": 1.534, "share_of_its_oxygens_on_Si": 0.26, "share_of_its_oxygens_on_Hf": 0.52}, "Y": {"effective_coordination_number": 5.17, "oxygen_bond_angstrom": 2.256, "share_of_its_oxygens_on_Si": 0.18, "share_of_its_oxygens_on_Hf": 0.45}}, "strongest_Bragg_peak_of_the_outermost": {"Hf": 1.0, "Si": 0.56}, "fewest_bonds_to_cut_to_part_the_films": 6, "Si_O_Si_bridges": 44, "oxygens_on_one_Si": 8, "O_O_bonds": 0}, "structure_from_the_learned_potentials": {"cell_angstrom": [10.5, 10.5, 30.0], "elements": "O O Si O O O O O O O Si O O O Si Si O O Si Si O O Si Si O O Si O Si Si O Si Si Si Si Si O Si Si O Si O Si O O O O O Si O O O O O O Si O O O O O O O Si O O Si O O O O O O Hf Hf Hf O O O Hf O O O O O Hf O O O Hf Hf Hf O O O Hf O O O O O Hf O O O O O O O Hf O O O O Hf O Hf O O Hf Hf O O O Hf O O O O O Hf O Hf Hf Hf Hf O Hf O O O Hf O Hf O O O Y O O O O P O O O P O O P O O O Y O P P P O O", "tags": "10100010110100101111011010000011100011111111101011110000100000100001011122112221211122111112122221211212212122121111121221112222222111121112222111111111111111111111111111", "positions_angstrom": [[8.628, 9.004, 10.12], [10.096, 2.97, 6.185], [1.092, 8.517, 10.615], [10.276, 7.886, 8.308], [8.275, 9.634, 7.664], [0.673, 5.413, 7.426], [9.667, 1.663, 10.468], [6.567, 9.819, 5.52], [1.211, 6.988, 9.969], [9.073, 7.542, 16.885], [7.968, 6.648, 6.534], [9.742, 5.716, 15.179], [10.433, 0.871, 7.729], [6.603, 4.826, 8.526], [6.146, 5.58, 12.678], [10.237, 1.318, 6.174], [4.72, 4.831, 12.71], [9.15, 10.024, 12.672], [8.403, 2.179, 11.403], [1.78, 3.138, 11.984], [8.426, 7.992, 5.678], [3.087, 2.392, 11.283], [3.453, 5.269, 11.814], [3.906, 7.888, 8.084], [3.503, 6.855, 11.71], [9.047, 0.356, 5.55], [1.273, 0.52, 8.56], [5.052, 3.951, 6.704], [8.095, 9.594, 6.052], [8.754, 8.41, 8.616], [5.606, 3.297, 10.661], [3.78, 8.326, 11.152], [4.074, 3.131, 10.199], [2.573, 0.771, 6.02], [4.541, 2.48, 7.155], [5.128, 10.182, 6.185], [2.422, 9.112, 11.317], [10.306, 9.062, 13.252], [8.121, 9.841, 11.428], [5.792, 7.091, 13.245], [6.71, 4.369, 10.118], [4.744, 9.109, 12.209], [1.113, 1.037, 14.308], [2.221, 4.576, 12.609], [0.993, 10.021, 13.772], [2.347, 10.496, 7.456], [1.44, 2.015, 9.184], [4.578, 6.407, 7.935], [0.043, 2.776, 9.688], [7.466, 0.802, 11.225], [6.614, 5.683, 11.103], [8.684, 2.588, 12.91], [7.896, 7.128, 8.103], [5.435, 1.147, 6.867], [3.135, 2.264, 6.359], [9.962, 4.317, 7.147], [7.102, 8.727, 12.044], [4.354, 2.448, 8.761], [2.32, 7.533, 7.845], [6.473, 6.124, 6.176], [8.878, 5.3, 6.424], [1.109, 0.936, 5.339], [4.239, 8.382, 9.606], [0.96, 6.769, 8.32], [9.624, 3.639, 8.594], [4.681, 8.892, 7.07], [5.628, 5.337, 7.327], [3.501, 4.677, 10.273], [3.78, 10.468, 5.261], [0.178, 8.205, 11.935], [7.154, 4.962, 13.692], [0.889, 9.817, 9.603], [5.834, 5.759, 22.729], [7.088, 2.257, 24.31], [8.302, 3.739, 18.56], [5.928, 2.28, 20.508], [8.557, 5.761, 22.915], [5.834, 2.258, 22.728], [5.796, 0.508, 24.685], [3.284, 7.617, 19.485], [5.795, 7.514, 24.684], [9.927, 0.521, 21.028], [4.338, 2.318, 19.157], [9.735, 9.162, 19.283], [0.542, 4.01, 24.677], [9.673, 7.509, 23.203], [1.913, 0.828, 20.633], [2.119, 9.274, 19.241], [7.202, 1.988, 18.807], [3.382, 0.407, 19.394], [8.65, 0.485, 19.366], [7.091, 9.256, 24.31], [7.18, 0.466, 20.805], [3.309, 2.26, 22.924], [5.837, 9.254, 22.727], [9.671, 4.009, 23.202], [0.542, 0.509, 24.677], [7.072, 4.114, 20.128], [8.558, 9.258, 22.916], [10.092, 4.068, 21.19], [7.298, 9.324, 18.684], [4.421, 7.512, 23.215], [9.87, 7.4, 20.973], [8.238, 7.507, 24.733], [2.983, 4.009, 24.737], [7.208, 7.519, 20.71], [5.795, 4.012, 24.685], [6.636, 6.336, 18.663], [8.236, 4.009, 24.729], [1.833, 9.258, 24.31], [1.793, 3.915, 19.692], [0.541, 7.509, 24.677], [4.019, 5.675, 19.424], [9.67, 0.473, 17.485], [5.762, 5.709, 20.588], [4.65, 9.241, 19.064], [0.648, 2.418, 20.588], [0.584, 5.753, 22.721], [1.252, 6.666, 18.633], [1.835, 5.757, 24.309], [7.09, 5.759, 24.31], [1.883, 7.37, 20.925], [4.682, 0.496, 21.034], [10.255, 1.351, 15.182], [9.672, 0.51, 23.204], [3.306, 9.262, 22.924], [2.982, 0.51, 24.739], [3.307, 5.761, 22.923], [0.581, 2.257, 22.722], [8.238, 0.508, 24.732], [4.422, 0.51, 23.216], [5.068, 4.927, 17.248], [8.552, 7.494, 19.208], [0.702, 9.196, 20.63], [6.086, 9.251, 20.556], [4.423, 4.012, 23.213], [4.822, 3.97, 21.177], [3.474, 4.019, 18.301], [9.352, 5.553, 19.125], [0.583, 9.254, 22.722], [8.554, 2.258, 22.916], [1.835, 2.259, 24.309], [2.981, 7.509, 24.738], [0.533, 5.731, 20.473], [8.003, 3.514, 10.54], [0.672, 3.652, 10.903], [7.904, 0.378, 15.758], [8.613, 3.902, 14.627], [4.586, 0.435, 16.439], [0.976, 7.21, 16.138], [9.827, 8.131, 14.524], [3.607, 2.815, 16.556], [3.343, 1.323, 16.457], [2.159, 5.073, 16.976], [9.706, 2.403, 19.196], [2.5, 1.072, 15.147], [6.293, 5.834, 17.2], [7.496, 4.874, 16.88], [3.15, 7.4, 17.328], [1.902, 6.543, 17.236], [1.204, 2.152, 13.139], [2.443, 0.935, 17.639], [8.738, 2.652, 16.538], [6.271, 9.448, 16.573], [6.074, 9.311, 14.334], [9.1, 1.152, 16.277], [5.945, 8.594, 13.049], [9.92, 7.101, 15.725], [4.68, 7.564, 21.054], [6.179, 7.106, 16.38]]}, "structure_after_r2SCAN": {"cell_angstrom": [10.5, 10.5, 30.0], "elements": "O O Si O O O O O O O Si O O O Si Si O O Si Si O O Si Si O O Si O Si Si O Si Si Si Si Si O Si Si O Si O Si O O O O O Si O O O O O O Si O O O O O O O Si O O Si O O O O O O Hf Hf Hf O O O Hf O O O O O Hf O O O Hf Hf Hf O O O Hf O O O O O Hf O O O O O O O Hf O O O O Hf O Hf O O Hf Hf O O O Hf O O O O O Hf O Hf Hf Hf Hf O Hf O O O Hf O Hf O O O Y O O O O P O O O P O O P O O O Y O P P P O O", "tags": "10100010110100101111011010000011100011111111101011110000100000100001011122112221211122111112122221211212212122121111121221112222222111121112222111111111111111111111111111", "positions_angstrom": [[8.59, 8.996, 10.116], [10.096, 2.97, 6.185], [1.179, 8.509, 10.547], [10.276, 7.886, 8.308], [8.275, 9.634, 7.664], [0.673, 5.413, 7.426], [9.721, 1.718, 10.467], [6.567, 9.819, 5.52], [1.254, 6.959, 9.945], [9.679, 7.558, 16.711], [7.968, 6.648, 6.534], [10.215, 5.904, 14.797], [10.433, 0.871, 7.729], [6.603, 4.826, 8.526], [6.241, 5.705, 12.658], [10.237, 1.318, 6.174], [4.827, 4.924, 12.712], [9.401, 10.163, 12.497], [8.441, 2.231, 11.38], [1.86, 3.274, 11.917], [8.426, 7.992, 5.678], [3.138, 2.475, 11.243], [3.578, 5.358, 11.792], [3.906, 7.888, 8.084], [3.601, 6.943, 11.678], [9.047, 0.356, 5.55], [1.273, 0.52, 8.56], [5.052, 3.951, 6.704], [8.095, 9.594, 6.052], [8.754, 8.41, 8.616], [5.672, 3.309, 10.653], [3.887, 8.394, 11.094], [4.148, 3.184, 10.181], [2.573, 0.771, 6.02], [4.541, 2.48, 7.155], [5.128, 10.182, 6.185], [2.517, 9.163, 11.176], [10.558, 9.215, 13.093], [8.217, 9.91, 11.421], [5.824, 7.208, 13.209], [6.747, 4.414, 10.12], [4.898, 9.21, 12.063], [1.273, 1.096, 14.128], [2.304, 4.705, 12.534], [1.334, 10.14, 13.443], [2.347, 10.496, 7.456], [1.461, 2.02, 9.161], [4.578, 6.407, 7.935], [0.088, 2.812, 9.674], [7.517, 0.849, 11.198], [6.638, 5.758, 11.054], [8.738, 2.664, 12.866], [7.896, 7.128, 8.103], [5.435, 1.147, 6.867], [3.135, 2.264, 6.359], [9.962, 4.317, 7.147], [7.284, 8.859, 12.252], [4.354, 2.448, 8.761], [2.32, 7.533, 7.845], [6.473, 6.124, 6.176], [8.878, 5.3, 6.424], [1.109, 0.936, 5.339], [4.339, 8.407, 9.553], [0.96, 6.769, 8.32], [9.624, 3.639, 8.594], [4.681, 8.892, 7.07], [5.628, 5.337, 7.327], [3.632, 4.749, 10.252], [3.78, 10.468, 5.261], [0.297, 8.202, 11.866], [7.345, 5.16, 13.602], [0.872, 9.811, 9.572], [6.501, 5.899, 22.294], [7.756, 2.397, 23.875], [8.958, 3.874, 18.226], [6.557, 2.425, 20.104], [9.224, 5.901, 22.48], [6.502, 2.398, 22.293], [6.464, 0.648, 24.25], [3.911, 7.753, 19.033], [6.462, 7.654, 24.25], [10.597, 0.694, 20.62], [5.005, 2.499, 18.713], [10.4, 9.319, 18.917], [1.209, 4.15, 24.242], [10.341, 7.65, 22.768], [2.572, 0.889, 20.242], [2.793, 9.445, 18.72], [7.831, 2.132, 18.48], [4.036, 0.573, 18.9], [9.268, 0.614, 19.03], [7.758, 9.396, 23.875], [7.814, 0.58, 20.454], [3.977, 2.4, 22.489], [6.505, 9.394, 22.292], [10.339, 4.149, 22.767], [1.21, 0.649, 24.242], [7.718, 4.261, 19.77], [9.226, 9.398, 22.481], [10.763, 4.171, 20.752], [7.929, 9.41, 18.375], [5.088, 7.652, 22.78], [10.532, 7.527, 20.565], [8.906, 7.648, 24.298], [3.651, 4.15, 24.302], [7.841, 7.626, 20.355], [6.463, 4.152, 24.25], [7.229, 6.459, 18.294], [8.904, 4.15, 24.294], [2.501, 9.398, 23.875], [2.441, 4.118, 19.311], [1.209, 7.649, 24.242], [4.631, 5.815, 18.979], [9.987, 0.519, 17.082], [6.384, 5.846, 20.176], [5.338, 9.35, 18.562], [1.335, 2.532, 20.135], [1.252, 5.894, 22.286], [1.903, 6.816, 18.214], [2.502, 5.897, 23.874], [7.758, 5.9, 23.875], [2.545, 7.572, 20.479], [5.302, 0.614, 20.544], [10.292, 1.171, 14.759], [10.34, 0.65, 22.769], [3.974, 9.402, 22.489], [3.65, 0.65, 24.304], [3.975, 5.901, 22.488], [1.249, 2.397, 22.287], [8.906, 0.648, 24.297], [5.09, 0.65, 22.781], [5.68, 5.029, 16.83], [9.219, 7.638, 18.882], [1.419, 9.405, 20.194], [6.732, 9.362, 20.158], [5.091, 4.152, 22.778], [5.44, 4.111, 20.742], [4.05, 4.147, 17.894], [10.003, 5.664, 18.756], [1.251, 9.395, 22.287], [9.222, 2.399, 22.481], [2.503, 2.399, 23.874], [3.649, 7.65, 24.303], [1.189, 5.852, 20.069], [8.052, 3.576, 10.523], [0.74, 3.746, 10.828], [7.966, 0.535, 15.623], [8.916, 4.145, 14.434], [4.503, 0.492, 16.613], [1.513, 7.343, 15.735], [10.153, 8.384, 14.432], [4.053, 2.957, 16.065], [3.463, 1.599, 16.332], [2.745, 5.217, 16.528], [10.357, 2.516, 18.767], [2.522, 1.162, 15.156], [6.884, 5.962, 16.84], [8.108, 5.027, 16.528], [3.753, 7.545, 16.835], [2.506, 6.684, 16.796], [1.319, 2.328, 13.096], [2.642, 1.691, 17.641], [9.141, 2.743, 16.197], [6.506, 9.487, 16.527], [5.93, 9.452, 14.336], [9.274, 1.208, 15.961], [5.988, 8.714, 13.061], [10.431, 7.228, 15.465], [5.306, 7.718, 20.604], [6.766, 7.246, 16.04]]}, "notes_on_the_results": {"note": "This is one small cell. Its step scatters from cell to cell by 0.6 to 1.2 V, depending on the layer, so only the mean of many is a prediction. A state's shares are as the DFT code divides it among the atoms, and another division would give other shares. In 26 of the 114 cells in the mean, cutting 3 bonds or fewer would part the two films. The other 88 have a mean shift of −0.44 ± 0.13 V."}, "run_times": ["melt and quench of 2 cells with the learned potential PET-MAD, 64 runs (170 atoms): 2,610 to 5,539 s each on 4 vCPUs (AMD EPYC, Intel Xeon).", "r²SCAN relaxation, 128 runs (170 atoms): 126 to 662 s each on 16 vCPUs (AMD EPYC, Intel Xeon).", "HSE06 single point, 3 runs (170 atoms): 481 to 887 s each on 16 vCPUs (AMD EPYC, Intel Xeon)."]}